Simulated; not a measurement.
{"formula": "NaLi2PdCl6", "space_group": "P1", "property": "relaxed structure and formation energy", "method": {"name": "r²SCAN", "program": "dft", "known_error": "On oxides and halides in our tests, it missed measured formation enthalpies by 0.07 eV per atom and volumes by 1% on average. Its competing phases and elements may have used any of our builds. Put on one zero, their energies agreed within 0.13 meV per atom in nine of ten, but about one magnetic run in fifty ended in another state."}, "notes": ["A learned potential took the relaxation's first steps, and DFT finished it. No distortion of lower symmetry was looked for, except any that an order of spins or orbitals brings, so the crystal may be unstable against one.", "The hull is built from a list of measured and predicted phases of these elements, in the same method. Most of those were relaxed by a learned potential and then loosely by DFT, which in a few left the potential's cell as it was.", "In our tests the cohesive energies of 22 transition metals missed by 0.4 eV per atom on average, and a compound carries its elements' errors in proportion.", "A label such as Li1 counts that element's sites, in the structure's order.", "The formation energy is relative to bcc Na, bcc Li, fcc Pd (ferromagnetic in r²SCAN, unlike the real metal; the moments lower that metal by about 10 meV per Pd atom) and Cl₂ molecules.", "Our list of phases has no other structure of this formula, so none was compared.", "r²SCAN can choose the wrong magnetic order, or give one to a crystal that really has none."], "caution": "Some of these results are doubtful; see the notes after them.", "structure": {"cell": {"a": 6.345, "b": 6.342, "c": 6.89, "alpha": 65.6, "beta": 62.57, "gamma": 62.5}, "sites": [["Na", "1a", 0, 0, 0], ["Li", "1a", 0.2965, 0.2757, 0.1189], ["Li", "1a", 0.8233, 0.8131, 0.5762], ["Pd", "1a", 0.4871, 0.4897, 0.5396], ["Cl", "1a", 0.0982, 0.4336, 0.7797], ["Cl", "1a", 0.2202, 0.8882, 0.3121], ["Cl", "1a", 0.4351, 0.692, 0.7833], ["Cl", "1a", 0.5627, 0.2477, 0.3155], ["Cl", "1a", 0.6795, 0.0912, 0.8049], ["Cl", "1a", 0.8693, 0.5702, 0.316]], "relaxed_in": "r²SCAN", "before_relaxation": {"source": "a calculated one from the Alexandria database", "space_group": "P1", "cell": {"a": 6.425, "b": 6.428, "c": 6.943, "alpha": 65.83, "beta": 62.76, "gamma": 62.51}, "sites": [["Na", "1a", 0, 0, 0], ["Li", "1a", 0.2904, 0.2693, 0.1307], ["Li", "1a", 0.8189, 0.8106, 0.583], ["Pd", "1a", 0.4842, 0.4861, 0.5481], ["Cl", "1a", 0.0964, 0.4348, 0.7884], ["Cl", "1a", 0.2125, 0.8852, 0.322], ["Cl", "1a", 0.4364, 0.6861, 0.7908], ["Cl", "1a", 0.558, 0.2446, 0.3249], ["Cl", "1a", 0.6696, 0.088, 0.8163], ["Cl", "1a", 0.8636, 0.5656, 0.3258]]}}, "values": {"formation_energy_eV_per_atom": -1.452, "energy_above_hull_meV_per_atom": 48, "cohesive_energy_eV_per_atom": 3.06, "band_gap_eV": 0.78, "gap_is_direct": false, "least_direct_gap_eV": 0.81, "density_g_per_cm3": 2.8, "volume_Å3_per_atom": 21.11, "magnetic_order": "ferromagnetic", "kind_of_order_is_decided_in_this_method": false, "net_moment_μB_per_formula_unit": 1.0, "dimensions_of_bonding": 3, "is_polar": true, "nearest_neighbours_Å": {"Pd–Cl": 2.33, "Li–Cl": 2.42, "Na–Cl": 2.66}, "neighbours": {"Na": "6 Cl at 2.66 to 2.89 Å [NaCl₆ octahedron, angles 79 to 104°]", "Li1": "6 Cl at 2.42 to 2.88 Å [LiCl₆ octahedron, uneven bonds, angles 70 to 101°]", "Li2": "6 Cl at 2.43 to 2.83 Å [LiCl₆ octahedron, uneven bonds, angles 78 to 100°]", "Pd": "6 Cl at 2.33 to 2.63 Å [PdCl₆ octahedron, uneven bonds, angles 85 to 95°]", "Cl1, Cl5 and Cl6": "1 Pd at 2.35 to 2.57 Å, 2 Li at 2.43 to 2.77 Å and 1 Na at 2.66 to 2.89 Å", "Cl2": "2 Li at 2.42 and 2.46 Å, 1 Pd at 2.63 Å and 1 Na at 2.77 Å", "Cl3 and Cl4": "1 Pd at 2.33 to 2.36 Å, 2 Li (1 at 2.51 to 2.52 and 1 at 2.83 to 2.88 Å) and 1 Na at 2.70 to 2.85 Å"}, "shortest_distances_of_other_pairs_Å": {"Na–Li": 3.42, "Li–Pd": 3.44}, "lowest_mixture_of_other_formulas": [{"formula": "Li2PdCl6", "space_group": "R-3", "share_of_atoms": 0.45, "formation_energy_eV_per_atom": -1.254, "structure_is_from": "our own calculations"}, {"formula": "Na2PdCl4", "space_group": "P4/ncc", "share_of_atoms": 0.35, "formation_energy_eV_per_atom": -1.488, "structure_is_from": "the Materials Project"}, {"formula": "LiCl", "space_group": "Fm-3m", "share_of_atoms": 0.2, "formation_energy_eV_per_atom": -2.071, "structure_is_from": "the Materials Project"}], "energy_above_that_mixture_meV_per_atom": 48}, "notes_on_the_results": {"notes": ["Another state ties with parallel spins, which are shown by convention.", "The lowest orders that were compared lie within 1 meV per magnetic atom of each other, so in this method the crystal would order only below about 10 K, if at all, unless other pairs of spins couple more strongly.", "Through its 6 Cl, Na shares a face with 1 Li, edges with 3 Li, and corners with 3 Li and 6 Pd. Through its 6 Cl, Li1 shares a face with 1 Pd, edges with 3 Na, and corners with 6 Li (Li–Cl–Li 123 to 142°) and 3 Pd. Through its 6 Cl, Li2 shares a face with 1 Na, edges with 3 Pd, and corners with 3 Na and 6 Li (Li–Cl–Li 123 to 142°). Through its 6 Cl, Pd shares a face with 1 Li, edges with 3 Li, and corners with 6 Na and 3 Li.", "The magnetic order is undecided, since the lowest states are too close to rank with confidence.", "The gap depends on the order: in r²SCAN and on the same k-points, another state, with opposed spins and no net moment, has a gap that is 0.07 eV wider.", "The band gap is indirect, from Γ to a point near k = (0.27, 0.32, −0.29). Both edges of the gap belong to the majority spin. The least direct gap within one spin lies at the zone-boundary point k = (0.5, 0, 0). Here k is in the reciprocal axes of the conventional cell.", "Without a U, the gap in r²SCAN of a compound with moments on an open d shell can be several times too narrow."]}, "run_times": {"relaxation_and_ground_state": ["The learned potential PET-MAD, first guess at the structure, which DFT may not use (10 atoms): 12 s on 4 vCPUs (Intel Xeon).", "r²SCAN single point, 6 runs (10 atoms): from 15 s (60 k-points, light settings) to 32 s (4×4×4 k-mesh, spin-polarised, light settings) on 4 vCPUs (Intel Xeon), summing to 2.5 min.", "r²SCAN single point, 11 runs (spin-polarised): from 9 s (20 atoms, 32 k-points, light settings) to 49 s (20 atoms, 108 k-points) on 16 vCPUs (Intel Xeon), summing to 4.1 min.", "r²SCAN relaxation (10 atoms, 90 k-points, spin-polarised, 6 steps): 22 s on 16 vCPUs (Intel Xeon).", "r²SCAN single point with band energies, 2 runs (10 atoms, 216 k-points, spin-polarised): 26 s (bands at 59 k-points) and 62 s (bands at 325 k-points) on 16 vCPUs (Intel Xeon).", "Together these used 1.8 vCPU-hours."]}}